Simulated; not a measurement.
{"material": "Hf0.5Zr0.5O2 with Ge on 3.12% of the cation sites and Ce on 3.12% of the cation sites, stress-free", "series": ["Fluorite oxides with 1 Ge on cation sites and 1 Ce on cation sites, in a cell of 32 formula units, stress-free: the host changes", "Hf0.5Zr0.5O2 with 1 Ge on cation sites and 1 X on cation sites, in a cell of 32 formula units, stress-free: the element X changes", "Hf0.5Zr0.5O2 with n Ge on cation sites and n Ce on cation sites, in a cell of 32 formula units, stress-free: the number n changes"], "method": "Plane-wave PAW DFT in our DFT code, with static nuclei, in a neutral periodic cell of 32 formula units, Hf15Zr15GeCeO64. Structures were searched with the learned potential PET-MAD, which also proposed the steps, and relaxed on r²SCAN+rVV10's forces at the k-point (¼, ¼, ¼). Values in r²SCAN, PBEsol and LDA are each relaxed again in that functional, on its own lattice, and HSE06's are single points on the r²SCAN+rVV10 structures. Energies, gaps and charges are taken on four k-points that include Γ, after a search for lower electronic states, which also tries spin in the main method, and in the others if the gap is narrow. A gap is between the last filled and the first empty level there, a defect's included. The smooth cutoff is centred at 570 eV, or 510 eV in HSE06. The cell's edges are free and its angles held. The polar phase's long axis is a, its polar and spacer layers alternate along b, and its polar axis is c. Space groups are those of the pure oxides. The starting state was tested for a plateau by relaxing its atoms further, towards 0.001 eV/Å, and then its cell if they moved, and any fall of over 0.5 meV per formula unit was kept. The reversed states and any minimum on a route weren't tested so. The cations are in one fixed quasi-random arrangement. VASP 6.6.1 repeated the r²SCAN+rVV10 points at (¼, ¼, ¼) and 600 eV. Coordinations are Hoppe's effective ones, with their weighted bond lengths. The dopants' and vacancies' sites aren't searched again in the reversed state, so it can differ in energy. Uniform reversal is a climbing elastic band on which the rows of anions along c are held in step, as is the ions' net shift along a and b. The atoms are otherwise free. A barrier is its top over the starting state. That top wasn't tested for a second unstable direction, so a lower way may lie beside it. The polarisation is half the charge that a reversal moves along c, by Berry phases. Those phases, and the images' and the reversed state's energies, are at (¼, ¼, ¼). The steepest slope is the field along c at which the band's own path would run downhill throughout. Nothing is relaxed in a field, so it only estimates the intrinsic coercive field. Real films switch by nuclei and moving walls, at lower fields. The free path holds no atoms, and its barrier depends on the cell's size. It was searched with PET-MAD, on which its way between the saddles rests. The other methods have only the saddle that is highest in the main one.", "known_errors": ["The checks against measurements give mean differences, for r²SCAN+rVV10 unless another method is named. Our marks were set beforehand. A value's is in brackets, and changes between compositions or stresses have to be within 50% of their size, with 80% going the right way.", "The polarisation by the tetragonal route, against spontaneous ones inferred from Y-doped HfO2 films: 12% off on 3 values (mark 20%). This met our marks.", "That polarisation, against √3 times the remanent one of (111) HfO2 films with Ce, Y or Zr: 2.1 times as large on 5 values (mark 20%); the changes are 46% off; 2 of 2 go the right way. This missed our marks. A remanent value counts only the part of a film that is polar and switches.", "The steepest slope of a uniform reversal's energy against its polarisation, on the route where it's least, against the coercive fields along c of (111) HfO2 films with Ce, Y or Zr: 7.7 times as large on 5 values (mark 50%). This missed our marks. Films switch by nuclei and moving walls.", "Barriers have no measured values. Other dopants weren't checked, nor the effects of vacancies or strain.", "VASP's r²SCAN+rVV10 differs by 4% on 22 barriers (of 74 meV per formula unit on average).", "In undoped crystals, on 24 barriers (of 106 meV per formula unit on average), the differences from the RPA are 5% for r²SCAN+rVV10, 7% for r²SCAN, 5% for PBEsol, 9% for LDA and 12% for HSE06.", "The free path is searched twice, the second time harder, and the lower sound one is kept. ", "Our DFT code warns that the Berry phases' mesh is coarse, but 2×2×4 k-points changed 15 polarisations by 0.3% at most.", "Another quasi-random arrangement of the dopants changed 48 uniform barriers by 11% on average, and 37 meV per formula unit at most."], "starting_state": {"r²SCAN+rVV10": {"a_b_c_A": [5.268, 5.042, 5.072], "volume_per_cation_site_A3": 33.67, "by_element": {"Ge": {"coordination": 5.7, "bond_A": 1.938, "bader_charge_e": 2.5}, "Hf": {"coordination": 6.7, "bond_A": 2.13, "bader_charge_e": 2.73}, "Zr": {"coordination": 6.6, "bond_A": 2.143, "bader_charge_e": 2.69}, "Ce": {"coordination": 6.7, "bond_A": 2.26, "bader_charge_e": 2.41}, "O": {"coordination": 3.3, "bond_A": 2.129, "bader_charge_e": -1.35}}, "mean_anion_shifts_from_fluorite_A": {"tetragonal_along_a": 0.365, "polar_along_c": 0.265, "antipolar_along_c": 0.277}}, "gap_eV": {"r²SCAN+rVV10": 2.37, "HSE06": 4.0}}, "uniform_reversal": {"by the tetragonal structure": {"motion": "The threefold oxygens go back through their fluorite sites, and the same layers end polar.", "barrier_meV_per_formula_unit": {"r²SCAN+rVV10": 33.6, "r²SCAN": 31.9, "PBEsol": 33.2, "LDA": 32.9, "HSE06": 28.5, "r²SCAN+rVV10 in VASP": 36.2}, "polarisation_uC_per_cm2": {"r²SCAN+rVV10": 48.4, "r²SCAN": 46.3, "PBEsol": 49.1, "LDA": 51.5}, "steepest_slope_as_a_field_there_and_back_MV_per_cm": {"r²SCAN+rVV10": [11.3, 9.8], "r²SCAN": [10.6, 9.2], "PBEsol": [11.5, 9.6], "LDA": [11.6, 10.1]}, "reversed_state's_energy_meV_per_formula_unit": {"r²SCAN+rVV10": -5.1, "r²SCAN": -5.4, "PBEsol": -4.6, "LDA": -4.5}, "r²SCAN+rVV10": {"tetragonal_minimum": "yes", "anions'_mean_travel_against_the_cations_A": 0.524, "effective_charge_of_an_anion_over_that_travel_e": -1.94, "images": {"charge_switched_uC_per_cm2": [0.0, 6.4, 12.5, 18.7, 24.0, 36.2, 49.8, 61.2, 71.0, 77.6, 84.7, 90.8, 96.9], "energy_meV_per_formula_unit": [0.0, 6.8, 20.9, 30.8, 33.5, 23.5, 14.2, 19.8, 25.3, 22.7, 13.2, 0.8, -5.1], "largest_force_left_eV_per_A": 0.04}}, "top": {"r²SCAN+rVV10": {"a_b_c_A": [5.246, 5.075, 5.081], "volume_per_cation_site_A3": 33.82, "by_element": {"Ge": {"coordination": 4.0, "bond_A": 1.81, "bader_charge_e": 2.49}, "Hf": {"coordination": 6.3, "bond_A": 2.121, "bader_charge_e": 2.73}, "Zr": {"coordination": 6.3, "bond_A": 2.133, "bader_charge_e": 2.69}, "Ce": {"coordination": 7.2, "bond_A": 2.278, "bader_charge_e": 2.42}, "O": {"coordination": 3.1, "bond_A": 2.114, "bader_charge_e": -1.35}}, "mean_anion_shifts_from_fluorite_A": {"tetragonal_along_a": 0.319, "polar_along_c": 0.129, "antipolar_along_c": 0.103}}, "gap_eV": {"r²SCAN+rVV10": 2.52, "HSE06": 4.09}}}, "with the layers changing roles": {"motion": "The spacer layers turn polar as the polar ones turn into spacers. Halfway is the Pbcn structure, or the tetragonal one where the antipolar shift vanishes.", "barrier_meV_per_formula_unit": {"r²SCAN+rVV10": 77.6, "r²SCAN": 51.6, "PBEsol": 77.8, "HSE06": 36.7, "r²SCAN+rVV10 in VASP": 81.6}, "HSE06_along_the_band": {"about": "The r²SCAN+rVV10 top is image 4, where the start is 0. HSE06 was run on each inner image whose r²SCAN+rVV10 energy over the start is positive and exceeds 80% of HSE06's at that top, and its highest counts as its top. Its own path wasn't relaxed.", "energy_by_image_meV_per_formula_unit": {"2": 24.8, "3": 36.7, "4": 30.8, "5": 19.4, "6": 11.3, "7": 18.9, "8": 30.3, "9": 36.2, "10": 24.5}}, "another_way": "In r²SCAN+rVV10 this band keeps an antipolar shift halfway, as the Pbcn structure does. A second band to the same state, begun by the tetragonal structure, has a barrier of 41.4 meV per formula unit. So this route's other values aren't for the lowest way to that state.", "polarisation_uC_per_cm2": {"r²SCAN+rVV10": 48.8, "r²SCAN": 46.5, "PBEsol": 49.4, "LDA": 51.8}, "steepest_slope_as_a_field_there_and_back_MV_per_cm": {"r²SCAN+rVV10": [14.6, 14.1], "r²SCAN": [11.3, 11.0], "PBEsol": [14.3, 13.9]}, "reversed_state's_energy_meV_per_formula_unit": {"r²SCAN+rVV10": 2.0, "r²SCAN": 1.6, "PBEsol": 1.9, "LDA": 2.4}, "no_field": "In LDA the band takes another way, or is too irregular for one.", "antipolar_shift_near_halfway_A": {"r²SCAN+rVV10": 0.37, "r²SCAN": 0.38, "PBEsol": 0.37, "LDA": 0.01}, "r²SCAN+rVV10": {"anions'_mean_travel_against_the_cations_A": 0.528, "effective_charge_of_an_anion_over_that_travel_e": -1.94, "images": {"charge_switched_uC_per_cm2": [0.0, 10.1, 20.8, 30.9, 40.3, 45.4, 48.9, 52.1, 57.1, 66.6, 76.6, 87.5, 97.6], "energy_meV_per_formula_unit": [0.0, 13.0, 44.4, 69.7, 77.7, 75.7, 74.2, 75.5, 77.6, 69.7, 44.9, 14.5, 2.0], "largest_force_left_eV_per_A": 0.03}}, "top": {"r²SCAN+rVV10": {"a_b_c_A": [5.551, 5.008, 5.149], "volume_per_cation_site_A3": 35.78, "by_element": {"Ge": {"coordination": 5.8, "bond_A": 1.928, "bader_charge_e": 2.54}, "Hf": {"coordination": 5.8, "bond_A": 2.083, "bader_charge_e": 2.74}, "Zr": {"coordination": 5.7, "bond_A": 2.096, "bader_charge_e": 2.7}, "Ce": {"coordination": 6.0, "bond_A": 2.229, "bader_charge_e": 2.43}, "O": {"coordination": 2.8, "bond_A": 2.085, "bader_charge_e": -1.35}}, "mean_anion_shifts_from_fluorite_A": {"tetragonal_along_a": 0.496, "polar_along_c": 0.053, "antipolar_along_c": 0.317}}, "gap_eV": {"r²SCAN+rVV10": 2.57, "HSE06": 4.26}}}, "across the cation planes": {"motion": "The threefold oxygens go on through a plane of cations, by the Pbcm structure. That moves charge the opposite way to the other two routes.", "barrier_meV_per_formula_unit": {"r²SCAN+rVV10": 148.9, "r²SCAN": 163.7, "PBEsol": 150.8, "LDA": 145.3, "HSE06": 183.3, "r²SCAN+rVV10 in VASP": 150.7}, "polarisation_uC_per_cm2": {"r²SCAN+rVV10": 71.9, "r²SCAN": 73.5, "PBEsol": 71.7, "LDA": 71.3}, "steepest_slope_as_a_field_there_and_back_MV_per_cm": {"r²SCAN+rVV10": [14.9, 15.7], "r²SCAN": [15.9, 16.8], "PBEsol": [14.9, 15.7], "LDA": [15.4, 16.1]}, "reversed_state's_energy_meV_per_formula_unit": {"r²SCAN+rVV10": 2.1, "r²SCAN": 1.5, "PBEsol": 1.8, "LDA": 2.4}, "r²SCAN+rVV10": {"anions'_mean_travel_against_the_cations_A": 0.74, "effective_charge_of_an_anion_over_that_travel_e": -2.04, "images": {"charge_switched_uC_per_cm2": [0.0, 7.7, 19.0, 33.6, 52.2, 72.7, 92.3, 110.3, 125.0, 136.0, 143.9], "energy_meV_per_formula_unit": [0.0, 8.7, 42.2, 82.1, 127.6, 148.9, 129.0, 85.0, 41.0, 10.4, 2.1], "largest_force_left_eV_per_A": 0.03}}, "top": {"r²SCAN+rVV10": {"a_b_c_A": [5.272, 4.992, 4.977], "volume_per_cation_site_A3": 32.75, "by_element": {"Ge": {"coordination": 5.7, "bond_A": 1.947, "bader_charge_e": 2.48}, "Hf": {"coordination": 6.2, "bond_A": 2.113, "bader_charge_e": 2.72}, "Zr": {"coordination": 6.2, "bond_A": 2.131, "bader_charge_e": 2.68}, "Ce": {"coordination": 6.5, "bond_A": 2.266, "bader_charge_e": 2.4}, "O": {"coordination": 3.0, "bond_A": 2.104, "bader_charge_e": -1.34}}, "mean_anion_shifts_from_fluorite_A": {"tetragonal_along_a": 0.368, "polar_along_c": 0.628, "antipolar_along_c": 0.628}}, "gap_eV": {"r²SCAN+rVV10": 2.39, "HSE06": 3.97}}}}, "easiest_uniform_route": {"r²SCAN+rVV10": "by the tetragonal structure", "r²SCAN": "by the tetragonal structure", "PBEsol": "by the tetragonal structure", "HSE06": "by the tetragonal structure", "r²SCAN+rVV10 in VASP": "by the tetragonal structure", "note": "r²SCAN+rVV10 counts the second band with the layers changing roles. The other methods have only the first bands."}, "lowest_free_path_found": {"search": "PET-MAD relaxed 14 paths, towards 3 reversed states. The one that was kept, by its r²SCAN+rVV10 top, began as the route by the tetragonal structure, taken as a moving front. It has 2 high summits in PET-MAD, of which r²SCAN+rVV10 refined 1. No path began from the second, lower band with the layers changing roles, which might have led to a lower one.", "barrier_meV_per_formula_unit": {"r²SCAN+rVV10": 29.3, "r²SCAN": 27.6, "PBEsol": 29.4, "LDA": 27.9, "HSE06": 24.9, "r²SCAN+rVV10 in VASP": 32.0}, "r²SCAN+rVV10": {"barrier_eV_per_cell": 0.94, "barrier_over_the_lowest_uniform_one": 0.87, "rows_of_oxygen_at_the_top": {"under a fifth of the way": 2, "on their way": 6, "over four fifths of the way": 0}}, "top": {"r²SCAN+rVV10": {"a_b_c_A": [5.24, 5.075, 5.083], "volume_per_cation_site_A3": 33.79, "by_element": {"Ge": {"coordination": 4.0, "bond_A": 1.797, "bader_charge_e": 2.49}, "Hf": {"coordination": 6.3, "bond_A": 2.122, "bader_charge_e": 2.73}, "Zr": {"coordination": 6.4, "bond_A": 2.137, "bader_charge_e": 2.7}, "Ce": {"coordination": 7.1, "bond_A": 2.277, "bader_charge_e": 2.42}, "O": {"coordination": 3.1, "bond_A": 2.114, "bader_charge_e": -1.35}}, "mean_anion_shifts_from_fluorite_A": {"tetragonal_along_a": 0.317, "polar_along_c": 0.13, "antipolar_along_c": 0.1}}, "gap_eV": {"r²SCAN+rVV10": 2.52, "HSE06": 4.11}}}, "changes": {"from": "Hf0.5Zr0.5O2, stress-free", "the barrier to uniform reversal by the tetragonal structure, in meV per formula unit": {"r²SCAN+rVV10": -28.6, "r²SCAN": -29.2, "PBEsol": -26.0, "LDA": -24.0, "HSE06": -30.9, "methods_agree_on_the_sign": "yes"}, "the barrier to uniform reversal with the layers changing roles, in meV per formula unit": {"r²SCAN+rVV10": -20.7, "r²SCAN": -18.5, "PBEsol": -19.5, "HSE06": -17.6, "methods_agree_on_the_sign": "yes among these, but there is no value in LDA"}, "the barrier to uniform reversal across the cation planes, in meV per formula unit": {"r²SCAN+rVV10": 0.7, "r²SCAN": 1.9, "PBEsol": -1.6, "LDA": -3.0, "HSE06": 1.8, "methods_agree_on_the_sign": "too close to tell"}, "the barrier on the lowest free path found, in meV per formula unit": {"r²SCAN+rVV10": -27.5, "r²SCAN": -33.8, "PBEsol": -26.9, "LDA": -28.0, "methods_agree_on_the_sign": "yes", "note": "The two paths lead to different reversed states, by different routes, which the methods can rank differently."}, "the polarisation that reverses by the tetragonal structure, in μC/cm²": {"r²SCAN+rVV10": -5.4, "r²SCAN": -5.7, "PBEsol": -5.4, "LDA": -5.2, "methods_agree_on_the_sign": "yes"}, "the polarisation that reverses across the cation planes, in μC/cm²": {"r²SCAN+rVV10": 4.6, "r²SCAN": 5.0, "PBEsol": 4.7, "LDA": 4.6, "methods_agree_on_the_sign": "yes"}}, "r²SCAN+rVV10_structure_at_the_top_by_the_tetragonal_structure": {"cell_A": [[10.492, 0.0, 0.0], [0.0, 10.15, 0.0], [0.0, 0.0, 10.162]], "fractional_positions": {"Ge": "0.0042 0.9972 0.0170", "Hf": "0.0077 0.0050 0.5067; 0.9875 0.2455 0.7639; 0.0049 0.5051 0.5110; 0.9896 0.7455 0.2551; 0.2560 0.2421 0.5135; 0.2547 0.7504 0.5116; 0.4947 0.2486 0.2580; 0.4878 0.2519 0.7541; 0.5067 0.5036 0.0065; 0.5115 0.5100 0.5077; 0.4937 0.7490 0.2597; 0.7375 0.0103 0.7544; 0.7509 0.2503 0.0031; 0.7623 0.2465 0.5029; 0.7518 0.7515 0.0103", "Zr": "0.9931 0.2403 0.2536; 0.0028 0.5010 0.0097; 0.9975 0.7540 0.7680; 0.2480 0.0055 0.2615; 0.2379 0.9979 0.7617; 0.2560 0.2446 0.0113; 0.2370 0.4998 0.7596; 0.2580 0.7438 0.0089; 0.5061 0.0049 0.0060; 0.5084 0.0083 0.5077; 0.4912 0.7466 0.7568; 0.7409 0.0010 0.2561; 0.7437 0.5024 0.2566; 0.7447 0.5067 0.7584; 0.7636 0.7487 0.5102", "Ce": "0.2472 0.5016 0.2669", "O": "0.1534 0.1440 0.1500; 0.1060 0.1360 0.3926; 0.1429 0.1408 0.6482; 0.0846 0.1043 0.9002; 0.0879 0.3875 0.1521; 0.1581 0.3887 0.4228; 0.0750 0.3975 0.6642; 0.1529 0.3657 0.8966; 0.1357 0.6461 0.1361; 0.1033 0.6394 0.3915; 0.1470 0.6387 0.6391; 0.1012 0.6164 0.8840; 0.0798 0.9032 0.1470; 0.1644 0.8926 0.4064; 0.0848 0.8936 0.6525; 0.1607 0.8602 0.8864; 0.4012 0.1128 0.1412; 0.3570 0.1246 0.3871; 0.3930 0.1166 0.6368; 0.3448 0.1131 0.8895; 0.3481 0.3565 0.1492; 0.4118 0.3689 0.4038; 0.3306 0.3563 0.6584; 0.4107 0.3608 0.9044; 0.4003 0.6193 0.1379; 0.3644 0.6297 0.3960; 0.3952 0.6127 0.6409; 0.3522 0.6106 0.8916; 0.3336 0.8587 0.1568; 0.4134 0.8710 0.4005; 0.3363 0.8610 0.6546; 0.4124 0.8603 0.9058; 0.6488 0.1341 0.1339; 0.6077 0.1375 0.3841; 0.6437 0.1414 0.6328; 0.5945 0.1395 0.8846; 0.5903 0.3892 0.1541; 0.6635 0.3928 0.4087; 0.5807 0.3976 0.6593; 0.6595 0.3968 0.9068; 0.6456 0.6333 0.1356; 0.6091 0.6379 0.3849; 0.6462 0.6376 0.6356; 0.6016 0.6395 0.8889; 0.5863 0.8888 0.1545; 0.6661 0.8945 0.4107; 0.5838 0.8958 0.6596; 0.6669 0.8985 0.9085; 0.9028 0.1031 0.1164; 0.8575 0.1180 0.3745; 0.8948 0.1187 0.6272; 0.8380 0.1383 0.8670; 0.8376 0.3496 0.1579; 0.9141 0.3603 0.4056; 0.8319 0.3593 0.6561; 0.9033 0.3708 0.9029; 0.8925 0.6099 0.1366; 0.8579 0.6181 0.3842; 0.8975 0.6204 0.6370; 0.8515 0.6334 0.8840; 0.8301 0.8463 0.1700; 0.9172 0.8606 0.4095; 0.8361 0.8616 0.6663; 0.9177 0.8768 0.9243"}}, "notes_on_the_results": {"doubts": ["In LDA the band with the layers changing roles settled on another way than in r²SCAN+rVV10, so its top (37.1 meV per formula unit) isn't counted as this route's barrier."]}, "run_times": ["tighter r²SCAN+rVV10 relaxations of the phases in our DFT code, 15 runs (96 atoms): 60 to 226 s each on 8 vCPUs (AMD EPYC 9755).", "one route's r²SCAN+rVV10 relaxations and elastic bands in our DFT code, with starts and steps from PET-MAD, 4 runs (96 atoms): 812 to 1,020 s each on 8 vCPUs (AMD EPYC 9755).", "a search for paths with PET-MAD, and its r²SCAN+rVV10 saddles in our DFT code, 2 runs (96 atoms): 889 to 929 s each on 16 vCPUs (AMD EPYC 9755, Intel Xeon 6975P-C).", "r²SCAN+rVV10 single points in our DFT code, with a search for lower electronic states and Bader charges (96 atoms): 2,594 s on 8 vCPUs (AMD EPYC 9755).", "the phases, bands and saddle relaxed again in r²SCAN, in our DFT code, with steps from PET-MAD (96 atoms): 2,437 s on 8 vCPUs (AMD EPYC 9755).", "tighter r²SCAN relaxations of the phases in our DFT code (96 atoms): 463 s on 8 vCPUs (AMD EPYC 9755).", "r²SCAN single points in our DFT code, with a search for lower electronic states (96 atoms): 1,310 s on 8 vCPUs (AMD EPYC 9755).", "the phases, bands and saddle relaxed again in PBEsol, in our DFT code, with steps from PET-MAD (96 atoms): 1,713 s on 8 vCPUs (AMD EPYC 9755).", "tighter PBEsol relaxations of the phases in our DFT code (96 atoms): 285 s on 8 vCPUs (AMD EPYC 9755).", "PBEsol single points in our DFT code, with a search for lower electronic states (96 atoms): 621 s on 8 vCPUs (AMD EPYC 9755).", "the phases, bands and saddle relaxed again in LDA, in our DFT code, with steps from PET-MAD (96 atoms): 3,669 s on 8 vCPUs (AMD EPYC 9755).", "tighter LDA relaxations of the phases in our DFT code (96 atoms): 210 s on 8 vCPUs (AMD EPYC 9755).", "LDA single points in our DFT code, with a search for lower electronic states (96 atoms): 581 s on 8 vCPUs (AMD EPYC 9755).", "HSE06 single points in our DFT code, with a search for lower electronic states, 2 runs (96 atoms): 107 to 110 s each on one H100.", "r²SCAN+rVV10 single points in our DFT code, with a search for lower electronic states and Berry phases (96 atoms): 2,801 s on 8 vCPUs (AMD EPYC 9755).", "r²SCAN single points in our DFT code, with a search for lower electronic states and Berry phases (96 atoms): 3,036 s on 8 vCPUs (AMD EPYC 9755).", "PBEsol single points in our DFT code, with a search for lower electronic states and Berry phases (96 atoms): 1,963 s on 8 vCPUs (AMD EPYC 9755).", "LDA single points in our DFT code, with a search for lower electronic states and Berry phases (96 atoms): 1,439 s on 8 vCPUs (AMD EPYC 9755).", "r²SCAN+rVV10 single points in our DFT code, with a search for lower electronic states, 3 runs (96 atoms): 312 to 416 s each on 8 vCPUs (AMD EPYC 9755)."]}